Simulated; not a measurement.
{"guest": "N", "face": "NiAl(100)", "about": "N in place of Ni, from the face inwards. That bears on whether it gathers at the face of a growing film of NiAl, or is buried in it. The face was cut from the crystal with a = 2.88 Å, with Al outermost.", "method": "Plane-wave PAW DFT in VASP 6.6.1, with its usual datasets at 450 eV. rev-vdW-DF2 made the structures, from the proposals of the learned potential PET-MAD. RPBE, BEEF-vdW and r²SCAN+rVV10 are single points on those, with all lengths scaled to each one's own lattice. The face is an ideal one, in a small cell with no other defect, and energies are electronic unless they say otherwise. The slab is Al40Ni32, 11.5 Å thick with its lowest 24 atoms held, in a cell of 0.66 nm² by 25 Å. Its k-mesh is 3×3 for structures and 4×4 shifted for energies, which are extrapolated from a Gaussian smearing of 0.2 eV, and have a dipole correction. The slab's runs have no spin, and each state was tested for a magnet from one start in rev-vdW-DF2. Against rev-vdW-DF2's, lengths are +1.3% in RPBE, +0.7% in BEEF-vdW, -0.7% in r²SCAN+rVV10. The guest is counted from NH3 less 3/2 H2, in the gas, and the atom that it replaces from ferromagnetic solid Ni, which needn't be in equilibrium with this compound.", "search": "One Ni atom was replaced in each of 2 of its planes. At each site, PET-MAD relaxed 32 starts up to 1.5 Å off the site, and DFT the lowest one or two that stayed within 2.4 Å of it and left the other atoms on theirs. Any structure in which whole planes of the film had slid was set aside, even if lower, since these values are for the unfaulted film. The guest may be lower between the atoms, on top of the face, or where a neighbour has filled the site, none of which is sought here, and nor is any barrier.", "known_errors": ["Our check against measurements, mostly quoted ones, had only lone atoms in pure metals, with no halogen and only two on a lattice site. It added the interstitials' zero-point energies. For the deepest H's energy against the enthalpy of solution in the bulk, in 14 cases (H), rev-vdW-DF2 was off by a mean 0.11 eV (24% of their mean size), and by 21% in the changes between them, which met our mark. The first figure is 42% in RPBE, 52% in BEEF-vdW and 23% in r²SCAN+rVV10. For the face's state against the deepest, beside the enthalpy of segregation, in 15 cases (C, S, Si and H), rev-vdW-DF2 was off by a mean 0.29 eV (23% of their mean size), and by 56% in the changes between them, which missed our mark. The first figure is 25% in RPBE, 25% in BEEF-vdW and 30% in r²SCAN+rVV10. Those on a lattice site were off by 0.70 eV (50%) and 0.75 eV (79%), against measurements that we had marked beforehand as weak.", "In random samples, the differences between a case's states and tops moved by a mean 0.01 eV (1% of their mean size) and at most 0.10 eV, in 174 cases, with two more k-points each way in rev-vdW-DF2. Lone atoms' formation energies then moved by a mean 0.01 eV (1% of their mean size) and at most 0.14 eV, in 171 cases. The Bader charges' grid wasn't tested.", "Our DFT code, a second code with its own datasets, differed on the energies between states and tops by a mean 0.02 eV (1% of their mean size) and at most 0.14 eV, in 122 cases, and in r²SCAN+rVV10 by a mean 0.02 eV (1% of their mean size) and at most 0.15 eV, in 122 cases. It didn't repeat the formation energies.", "On lattice sites, a larger slab moved those differences in rev-vdW-DF2 by a mean 0.11 eV (13% of their mean size) and at most 0.53 eV, in 18 cases, and the formation energies by a mean 0.09 eV (5% of their mean size) and at most 0.59 eV, in 20 cases.", "Between the atoms, a larger slab moved those differences in rev-vdW-DF2 by a mean 0.08 eV (4% of their mean size) and at most 0.37 eV, in 9 cases, and the formation energies by a mean 0.05 eV (4% of their mean size) and at most 0.20 eV, in 9 cases.", "With three times the starts, on the same potential, 1 of 119 states and 1 of 15 tops were new or over 0.05 eV lower."], "sites": [{"site_under_the_outermost_atoms_Å": 1.4, "the_guest_lies": "beside or over the vacancy, rather than in it", "formation_energy_eV": {"rev-vdW-DF2": -0.2, "RPBE": 0.27, "BEEF-vdW": 0.06, "r²SCAN+rVV10": -0.3, "range": "0.57 eV, 275% of their mean size", "signs": "differ"}, "energy_over_that_at_4.3_Å_eV": {"rev-vdW-DF2": -2.23, "RPBE": -2.35, "BEEF-vdW": -2.38, "r²SCAN+rVV10": -2.68, "range": "0.45 eV, 19% of their mean size", "signs": "agree"}, "in_rev-vdW-DF2": {"move_off_the_site_Å": 1.88, "height_over_the_clean_face's_outermost_atoms_Å": 0.52, "nearest_neighbours_Å": {"Al": [1.97, 1.97, 1.97, 1.97]}, "bader_charge_e": -2.38, "largest_move_of_a_film_atom_Å": 0.21, "it_and_its_neighbours_Å": "N 0.00 0.00 0.52; Al -1.86 0.00 -0.11; Al 0.00 1.86 -0.11; Al 0.00 -1.86 -0.11; Al 1.87 0.00 -0.11"}}, {"site_under_the_outermost_atoms_Å": 4.3, "the_guest_lies": "beside or over the vacancy, rather than in it", "formation_energy_eV": {"rev-vdW-DF2": 2.04, "RPBE": 2.62, "BEEF-vdW": 2.44, "r²SCAN+rVV10": 2.38, "range": "0.58 eV, 24% of their mean size", "signs": "agree"}, "in_rev-vdW-DF2": {"move_off_the_site_Å": 1.49, "height_over_the_clean_face's_outermost_atoms_Å": -2.81, "nearest_neighbours_Å": {"Al": [1.95, 1.95, 1.95, 1.95], "Ni": [2.0]}, "bader_charge_e": -2.19, "largest_move_of_a_film_atom_Å": 0.55, "it_and_its_neighbours_Å": "N 0.00 0.00 -2.81; Al 0.00 -1.95 -2.89; Al 1.95 0.00 -2.89; Al -1.95 0.00 -2.89; Al 0.00 1.95 -2.89; Ni 0.00 0.01 -0.82"}}], "doubts": ["Some of these results are doubtful; see the notes after them."], "notes_on_the_results": {"doubts": ["The clean slab may be a magnet, as its test with spin gave no usable energy."]}, "run_times": ["rev-vdW-DF2 single points on a crystal at several volumes in VASP, 2 runs (1 to 2 atoms): 356 to 381 s each on 16 vCPUs (AMD EPYC).", "RPBE single points on a crystal at several volumes in VASP, 2 runs (1 to 2 atoms): 28 to 41 s each on 16 vCPUs (AMD EPYC).", "BEEF-vdW single points on a crystal at several volumes in VASP, 2 runs (1 to 2 atoms): 380 to 385 s each on 16 vCPUs (AMD EPYC).", "r²SCAN+rVV10 single points on a crystal at several volumes in VASP, 2 runs (1 to 2 atoms): 86 to 106 s each on 16 vCPUs (AMD EPYC).", "a search with the learned potential PET-MAD, 3 runs (72 atoms): 48 to 97 s each on 16 vCPUs (AMD EPYC, Intel Xeon).", "rev-vdW-DF2 relaxation of a slab in VASP, with the learned potential PET-MAD choosing the steps, 5 runs (72 atoms): 341 to 804 s each on 16 vCPUs (AMD EPYC, Intel Xeon).", "rev-vdW-DF2 single point on a slab in VASP, with Bader's charges by critic2, 4 runs (72 atoms): 416 to 601 s each on 16 vCPUs (AMD EPYC, Intel Xeon).", "RPBE, BEEF-vdW and r²SCAN+rVV10 single points on a slab in VASP, 3 runs (72 atoms): 1,588 to 2,844 s each on 16 vCPUs (AMD EPYC, Intel Xeon).", "rev-vdW-DF2 test for spin in VASP, 3 runs (72 atoms): 4,743 to 6,610 s each on 16 vCPUs (AMD EPYC).", "rev-vdW-DF2 relaxation of a molecule, and its single points in four functionals, in VASP, 2 runs (2 to 4 atoms): 132 to 197 s each on 16 vCPUs (AMD EPYC, Intel Xeon)."]}